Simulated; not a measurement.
{"formula": "NbBr2Cl2", "space_group": "Immm", "property": "band gap", "method": {"name": "HSE06, without phonons or spin–orbit coupling, but for the values that name the coupling", "program": "dft", "known_error": "We have no test on such crystals, and in our tests on other compounds of early transition metals HSE06 was usually wider than the measured gap, mostly an edge of absorption, by 0.4 to 1.0 eV."}, "notes": ["HSE06's band edges were sought on its k-mesh, at points where the ground state's bands lie at or near their edges, and where its own levels pointed to a narrower gap. So a place that symmetry doesn't fix is usually taken from those bands, and is only rough.", "Coordinates of k are in the reciprocal axes of the conventional cell."], "values": {"band_gap_eV": 2.02, "gap_type": "indirect, but nearly direct", "valence_top_at": "near k = (0.17, 0.06, 0.56)", "conduction_bottom_at": "Γ", "least_direct_gap_eV": 2.04, "least_direct_gap_at": "Γ", "band_gap_with_spin_orbit_eV": 2.01}, "structure": {"cell": {"a": 7.076, "b": 8.091, "c": 9.304}, "sites": [["Nb", "4e", 0.2158, 0, 0], ["Br", "4i", 0, 0, 0.2216], ["Br", "4j", 0.5, 0, 0.1925], ["Cl", "8n", 0.2407, 0.2849, 0]], "relaxed_in": "r²SCAN+rVV10", "starting_structure": "a calculated one from the Open Quantum Materials Database"}, "ground_state": {"method": "r²SCAN+rVV10", "program": "dft", "energy_above_hull_meV_per_atom": 0, "band_gap_eV": 1.25, "magnetic_order": "none"}, "notes_on_the_results": {"notes": ["The gap with spin–orbit coupling is HSE06's, less the 0.01 eV that the coupling takes from the gap in r²SCAN on this structure.", "The remaining notes are on the crystal's structure and ground state.", "The crystal's relaxation began in space group C2/m with 10 atoms in the primitive cell, and ended within 0.03 Å of the higher symmetry of space group Immm."]}, "run_times": {"this_property": ["HSE06 single point with band energies (10 atoms, 4×4×4 k-mesh, bands at 1 k-point): 17 s on 16 vCPUs (AMD EPYC).", "r²SCAN single point, 2 runs (10 atoms): 5 s (45 k-points) and 12 s (144 k-points) on 4 vCPUs (Intel Xeon).", "r²SCAN single point with band energies, 2 runs (10 atoms, 45 k-points): 8 s (bands at 31 k-points) and 11 s (bands at 69 k-points) on 4 vCPUs (Intel Xeon).", "r²SCAN+SOC single point with band energies (10 atoms, 45 k-points, with a search for the band edges over many further k-points): 14 s on 16 vCPUs (AMD EPYC).", "Together these used 11 vCPU-minutes.", "Of these, the runs added for a study of the band edges with spin–orbit coupling (methods run: r²SCAN, r²SCAN+SOC) used 6.1 vCPU-minutes.", "A calculation may also rest on runs that weren't added for it."]}}